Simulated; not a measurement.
{"formula": "ErAgPb", "space_group": "P-62m", "property": "Seebeck coefficient against doping and temperature", "of": {"carriers": "holes"}, "method": {"name": "Boltzmann equation at a constant relaxation time, on HSE06's bands without spin–orbit coupling, as our own script fitted them to its levels and r²SCAN's", "program": "Our DFT code and BoltzTraP2 26.3.1", "known_error": "In our tests on five undoped semimetals at 300 K, it had the wrong sign in two, and missed the measured coefficients by 8 to 79 μV/K, while it gave another, Fe₂VAl, a false gap of about 1 eV. In later tests with our DFT code on ScAs and WSi₂, whose bands overlap by over 1 eV, it had the right signs, and missed their small coefficients by up to 7 μV/K. Our only test on a doped crystal whose bands overlap by over 0.1 eV in r²SCAN was Cu₃SbSe₄, which is really a semiconductor, and there it missed measured coefficients by up to 370 μV/K. Those tests were with spin–orbit coupling."}, "notes": ["BoltzTraP2 interpolated the bands from 497 k-points that symmetry leaves distinct, and misses further points near the edges by about 1 meV.", "Each mass is that of one parabolic band with as many holes and the same conductivity or Seebeck coefficient. Those are of the holes alone, and count the undoped crystal's own among them.", "The values without an axis are for grains of all orientations side by side.", "While one sign of carrier conducts, the coefficient depends on how the relaxation time changes with energy, and not on its length. The second set of values has scattering in proportion to the density of states, which in doped crystals missed measurements by more, nearly always falling short, and sometimes had the wrong sign. Among undoped semimetals it had the measured sign in CoSi, NbP, NbAs, TaAs and ScAs, but on r²SCAN's bands not in Fe₂VAl.", "Doping only moves the Fermi level in the static crystal's bands, which is crude at 10²¹ per cm³. Phonon drag and polarons are left out, and whether the crystal can be so doped or so heated isn't calculated.", "The remaining notes are on the crystal's structure and ground state.", "A real form can lie above another if it is made at high pressure or temperature. DFT can also misrank two forms, as r²SCAN puts rutile above anatase, and hcp Co above bcc.", "Er is calculated as trivalent, with its 4f electrons held in the core, so their moment and levels are left out. Its PAW file is pslibrary's, regenerated with an added f projector that was set by agreement with VASP.", "The ground state's values with spin–orbit coupling are our DFT code's without it, plus the changes that VASP finds in r²SCAN, since our DFT code can't add it with our PAW files that hold 4f electrons in the core."], "caution": "Some of these results are doubtful; see the notes after them.", "structure": {"cell": {"a": 7.456, "c": 4.486}, "sites": [["Er", "3f", 0.4267, 0, 0], ["Ag", "3g", 0.7527, 0, 0.5], ["Pb", "1a", 0, 0, 0], ["Pb", "2d", "1/3", "2/3", 0.5]], "relaxed_in": "r²SCAN", "starting_structure": "a calculated one from the Materials Project"}, "values": {"net_doping_per_cm3": [1e+18, 1e+19, 1e+20, 1e+21], "seebeck_coefficient_microvolt_per_K": {"300 K": [-11, -11, -10, 30], "600 K": [-12, -12, -8, 44], "900 K": [-4, -4, 1, 52]}, "seebeck_coefficient_with_scattering_by_density_of_states_microvolt_per_K": {"300 K": [-10, -10, -9, 16], "600 K": [-13, -13, -12, 24], "900 K": [-11, -11, -8, 24]}, "seebeck_coefficient_by_axis_microvolt_per_K": {"a": {"300 K": [-1, -1, -1, 33], "600 K": [8, 8, 9, 49], "900 K": [23, 23, 26, 61]}, "c": {"300 K": [-20, -20, -17, 27], "600 K": [-27, -27, -22, 39], "900 K": [-24, -23, -18, 43]}}, "conductivity_over_relaxation_time_1e18_per_ohm_m_s": {"300 K": [46, 46, 45, 61], "600 K": [48, 48, 47, 62], "900 K": [51, 51, 51, 65]}, "conductivity_over_relaxation_time_by_axis_1e18_per_ohm_m_s": {"a": {"300 K": [31, 31, 31, 42], "600 K": [31, 31, 31, 44], "900 K": [32, 32, 32, 47]}, "c": {"300 K": [78, 77, 73, 98], "600 K": [82, 82, 79, 97], "900 K": [90, 89, 87, 100]}}, "undoped_seebeck_coefficient_microvolt_per_K": {"300 K": -11, "600 K": -12, "900 K": -4}, "undoped_seebeck_coefficient_with_scattering_by_density_of_states_microvolt_per_K": {"300 K": -10, "600 K": -13, "900 K": -11}, "undoped_seebeck_coefficient_by_axis_microvolt_per_K": {"a": {"300 K": -1, "600 K": 8, "900 K": 23}, "c": {"300 K": -20, "600 K": -27, "900 K": -24}}, "undoped_conductivity_over_relaxation_time_1e18_per_ohm_m_s": {"300 K": 46, "600 K": 48, "900 K": 51}, "undoped_conductivity_over_relaxation_time_by_axis_1e18_per_ohm_m_s": {"a": {"300 K": 31, "600 K": 31, "900 K": 32}, "c": {"300 K": 78, "600 K": 83, "900 K": 90}}, "undoped_carriers_of_each_sign_per_cm3": {"300 K": 2.3e+20, "600 K": 2.7e+20, "900 K": 3.3e+20}, "fermi_level_below_the_valence_band_top_eV": {"300 K": [0.32, 0.32, 0.34, 0.54], "600 K": [0.32, 0.32, 0.34, 0.54], "900 K": [0.32, 0.32, 0.34, 0.53]}, "conductivity_mass_in_electron_masses": {"300 K": [0.36, 0.37, 0.38, 0.47], "600 K": [0.38, 0.38, 0.39, 0.48], "900 K": [0.41, 0.41, 0.42, 0.5]}, "seebeck_mass_in_electron_masses": {"300 K": [0.59, 0.59, 0.64, 1.1], "600 K": [0.64, 0.64, 0.68, 0.97], "900 K": [0.71, 0.71, 0.74, 0.94]}, "highest_power_factor_over_relaxation_time_1e10_W_per_m_K2_s": {"300 K": 5.3, "600 K": 12, "900 K": 17}, "doping_at_that_power_factor_per_cm3": {"300 K": 1e+21, "600 K": 1e+21, "900 K": 1e+21}, "seebeck_coefficient_at_that_power_factor_microvolt_per_K": {"300 K": 30, "600 K": 44, "900 K": 52}, "overlap_of_these_bands_eV": 0.48}, "ground_state": {"method": "r²SCAN", "program": "our DFT code", "energy_above_hull_meV_per_atom": 23, "magnetic_order_without_4f_moments": "none"}, "notes_on_the_results": {"notes": ["The bands are r²SCAN's, corrected by a fit to HSE06's own levels at 53 k-points. Near the edges the fit misses a point that is left out of it by about 11 meV, on average.", "The bands have an overlap of 0.48 eV, against an overlap of 0.45 eV in r²SCAN. A narrow gap or an overlap can change much with the method, and these results with it. The 4f electrons of Er are held in the core. That leaves out their moments, which would scatter the carriers, and their levels, which may lie in the gap and trap them.", "Within 0.3 eV of their top, the valence bands have maxima at Γ (one valley, shared by 2 bands).", "These bands leave out spin–orbit coupling, which our DFT code can't give with the PAW files that we made to hold 4f in the core. It would change the coefficient wherever it splits or moves a band's edge, and may well split the holes', which several bands share. In VASP's r²SCAN, the bands have an overlap of 0.62 eV with it, and an overlap of 0.42 eV without.", "If the real crystal has a gap, even HSE06 may leave it too narrow or closed, since the structure was relaxed without one, which can move the bonds that set it.", "The undoped crystal's own electrons and holes change the coefficient by 10 μV/K or more up to 10²⁰ per cm³ at 300 K, up to 10²¹ at 600 K and up to 10²¹ at 900 K, and the second set's often at heavier doping and lower temperature too. Those values, of which some even have their sign reversed, hang on the overlap, and on giving electrons and holes the same relaxation time.", "The undoped values hang on the overlap, and the coefficient above all on the assumption that electrons and holes have the same relaxation time.", "The highest power factor is sought among the dopings of 10¹⁷ to 10²¹ per cm³ that give the coefficient the carriers' own sign, and leave the Fermi level within 0.5 eV of the overlap. At 600 and 900 K it is still rising at one of those limits. At 300, 600 and 900 K its coefficient is under 100 μV/K in size, so the carriers' own conduction of heat would leave a poor thermoelectric.", "The remaining notes are on the crystal's structure and ground state.", "The crystal lies 23 meV per atom above another structure of this formula, one built by analogy with a form of HoAgPb, in space group P6_3mc."]}, "run_times": {"this_property": ["Our DFT code, r²SCAN single point with band energies, 5 runs (9 atoms, 324 k-points): from 27 s (bands at 25 k-points) to 65 s (bands at 82 k-points) on 4 vCPUs (Intel Xeon), summing to 3.4 min.", "Our DFT code, r²SCAN single point with band energies, 2 runs (9 atoms, 324 k-points): 20 s (bands at 170 k-points) and 25 s (bands at 166 k-points) on 16 vCPUs (Intel Xeon).", "Gaussian-process model of a hybrid's correction to the bands, 4 runs: 1 to 2 s each on 4 vCPUs (AMD EPYC), summing to 5 s.", "Our DFT code, HSE06 single point with band energies, 3 runs (9 atoms, 45 k-points, light settings): from 2.4 min to 3.9 min (both of those: bands at 13 k-points) on 16 vCPUs (Intel Xeon), summing to 10 min.", "BoltzTraP2, band interpolation and Boltzmann transport (9 atoms, 11 bands, 497 irreducible k-points): 21 s on 4 vCPUs (AMD EPYC).", "BoltzTraP2, band interpolation and search for valleys (9 atoms, 11 bands, 497 irreducible k-points): 15 s on 4 vCPUs (AMD EPYC).", "Together these used 3.2 vCPU-hours."]}}